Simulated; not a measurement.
{"formula": "Ca2Ni2Si", "space_group": "C2/c", "property": "orbital make-up of the electronic states", "method": {"name": "r²SCAN, with Löwdin's projections of the states", "program": "our DFT code", "known_error": "In our tests on 61 crystals, our DFT code and VASP agreed within 0.05 eV on a centre and 1 point on a share nine times in ten, but another choice of orbitals often changes a share by 10 to 60% of itself, and typically moves a centre by 0.1 eV, or by 0.3 for an early metal's d and 0.7 for a metal's p."}, "notes": ["Our DFT code projects the states on free atoms' orbitals, made orthogonal by Löwdin's method, and our own script averages over energy, so counts and shares are approximate.", "A shell's centre is the mean energy of the middle 80% of its filled states, over all its element's atoms, and its marks are the means around their 10% and 90% points. Its count includes its share of the bonds, so a formally empty shell has one too.", "Energies are from the Fermi level, and states are counted down to −12 eV, or −17 for Si 3p. A shell may have gaps between its marks, so its centre is a mean and needn't be a level. Weight in a distant band can pull a mark far out, and the centre too.", "Densities of states are of both spins, and are converged to about 5%, except beside narrow peaks and in dips. Those at the Fermi level are averaged over about 0.1 eV, so beside a steep edge they take in its tail.", "The rest of the states lies in shells that aren't named, such as most elements' outer s, or in no orbital, as between the atoms. Most metals' empty p shells aren't projected on, so their neighbours' counts and shares take in part of that weight.", "The empty d shell of Ca is projected on for the shares, and not for the counts.", "The d shell of Ca is wide enough to take in part of the neighbours' states, so its weight at the Fermi level can be too high."], "structure": {"cell": {"a": 9.156, "b": 5.54, "c": 7.461, "beta": 100.94}, "sites": [["Ca", "8f", 0.1538, 0.1181, 0.1535], ["Ni", "8f", 0.1177, 0.3741, 0.5038], ["Si", "4e", 0, 0.5938, 0.25]], "relaxed_in": "r²SCAN", "starting_structure": "a calculated one from the Alexandria database"}, "values": {"filled_shells": {"Ni 3d": {"electrons_per_atom": 9.0, "centre_eV": -1.87, "lower_mark_eV": -3.0, "upper_mark_eV": -1.1}, "Si 3p": {"electrons_per_atom": 3.6, "centre_eV": -3.13, "lower_mark_eV": -4.9, "upper_mark_eV": -0.6}}, "states_at_the_fermi_level_per_eV_per_atom": 0.51, "mean_states_per_eV_per_atom_in_ranges_from_the_fermi_level": {"−1.5 to 0 eV": 0.83, "−0.3 to 0 eV": 0.45, "0 to 0.3 eV": 0.5, "0 to 1.5 eV": 0.55}, "shares_at_the_fermi_level_percent": {"Ni 3d": 32, "Ca 3d": 24, "Si 3p": 24, "the rest": 19}, "states_at_the_fermi_level_per_eV_per_atom_of_its_element": {"Ca 3d": 0.31, "Ni 3d": 0.41, "Si 3p": 0.62}}, "ground_state": {"method": "r²SCAN", "program": "our DFT code", "energy_above_hull_meV_per_atom": 19, "magnetic_order": "none"}, "notes_on_the_results": {"notes": ["Within 1.5 eV of the Fermi level the density of states, per eV and atom and averaged over about 0.1 eV, is highest (2.11) at the lower end of that range. Within 1.5 eV of the Fermi level it is lowest (0.25) at −0.50 eV."]}, "run_times": {"this_property": ["Our DFT code, r²SCAN single point with density of states, 2 runs (10 atoms, 320 k-points, 1,764-point k-mesh for the density of states): 40 s each on 16 vCPUs (AMD EPYC).", "Of these, the runs added for the analysis of the shells (methods run: r²SCAN) used 11 vCPU-minutes.", "Of these, the runs added for the analysis of the Fermi level (methods run: r²SCAN) used 11 vCPU-minutes.", "A calculation may also rest on runs that weren't added for it."]}}